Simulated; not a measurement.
{"formula": "Au2TeSe", "space_group": "Cm", "property": "electric field gradients and quadrupole couplings", "method": {"name": "r²SCAN+rVV10", "program": "dft", "known_error": "These runs use's own PAW data, which differ from the ground state's."}, "notes": ["The gradients are for atoms at rest. Vzz is the tensor's principal value of largest size. A coupling is the size of eQVzz/h, for the isotope's tabulated quadrupole moment Q (Stone, IAEA, INDC(NDS)-0833, 2021). A site's number counts its element's sites in the structure's order.", "Spin–orbit coupling is left out, which can move the gradients at and beside Au and Te. In our tests it moved some heavy elements' by next to nothing, and Bi's in Bi₂Se₃ by over half."], "caution": "Some of these results are doubtful; see the notes after them.", "values": {"sites": {"Au1": {"Vzz_1e21_V_per_m2": -42.6, "asymmetry": 0.01, "Vzz_axis": "along its bonds to Se and Te", "isotope": "197Au", "quadrupole_coupling_size_MHz": 563, "highest_NQR_line_MHz": 281}, "Au2": {"Vzz_1e21_V_per_m2": 25.6, "asymmetry": 0.33, "Vzz_axis": "at 89° to its shortest bond (to Se)", "isotope": "197Au", "quadrupole_coupling_size_MHz": 339, "highest_NQR_line_MHz": 173}, "Te": {"Vzz_1e21_V_per_m2": -24.9, "asymmetry": 0.24}, "Se": {"Vzz_1e21_V_per_m2": -9.19, "asymmetry": 0.41}}}, "structure": {"cell": {"a": 8.154, "b": 3.872, "c": 6.601, "beta": 108.27}, "sites": [["Au", "2a", 0, 0, 0], ["Au", "2a", 0.4998, 0, 0.4803], ["Te", "2a", 0.176, 0, 0.7325], ["Se", "2a", 0.8364, 0, 0.2561]], "relaxed_in": "r²SCAN+rVV10", "starting_structure": "a calculated one from the Open Quantum Materials Database"}, "ground_state": {"method": "r²SCAN+rVV10", "program": "dft", "energy_above_hull_meV_per_atom": 9, "magnetic_order": "none"}, "notes_on_the_results": {"notes": ["By Löwdin's projections in the DFT code, Au1's d orbitals hold 9.70 electrons, and dxy + dx²−y² − (dxz + dyz)/2 − dz² is +0.18, with z along the axis of Vzz; Au2's d orbitals hold 9.55 electrons, and dxy + dx²−y² − (dxz + dyz)/2 − dz² is −0.30, with z along the axis of Vzz. These counts move charge from anions to cations, so they compare only between sites with like neighbours, and to about 0.03 electron. A positive imbalance makes Vzz more positive, but uneven p orbitals, which aren't counted, often outweigh it.", "The gradient at Au1 and Au2 is less sure than the known error says. Those of linear gold(I) were 11 to 38% too small, and those of square-planar gold(III) up to 1.9 mm/s off, most of all where the measured one is near zero.", "At Te and Se, a coarser mesh of k-points may change the gradient by up to a quarter, or by 0.04 × 10²¹ V/m² where it is small."]}, "run_times": {"this_property": ["r²SCAN+rVV10 single point with electric field gradients (4 atoms, 10,800 k-points): 2.7 min on 16 vCPUs (Intel Xeon).", "r²SCAN+rVV10 single point with electric field gradients on a coarser k-mesh as a check (4 atoms, 4,224 k-points): 3.6 min on 4 vCPUs (Intel Xeon).", "r²SCAN+rVV10 single point (4 atoms, 2,304 k-points): 26 s on 16 vCPUs (AMD EPYC).", "Together these used 65 vCPU-minutes."]}}